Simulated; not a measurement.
{"formula": "TiO2", "space_group": "P4_2/mnm", "property": "spin–orbit splittings at the band edges", "method": {"name": "r²SCAN with spin–orbit coupling", "program": "dft", "known_error": "In our tests on 11 semiconductors with no atom heavier than tellurium, r²SCAN's split-off energies were typically 5% under the measured ones (in Carrier and Wei, arXiv:cond-mat/0403409), while its gaps are usually too narrow, and its spin splittings have had only one test against measurement (Sakano et al., arXiv:1205.3005)."}, "notes": ["The bands, and so the gap, were made self-consistent with spin–orbit coupling, with no atom moved.", "The crystal has an inversion, which with time reversal keeps every level twofold, so no band's spins are split.", "The remaining notes are on the crystal's structure and ground state.", "A real form can lie above another if it is made at high pressure or temperature. DFT can also misrank two forms, as r²SCAN puts rutile above anatase, and hcp Co above bcc.", "The gap in r²SCAN is typically 20 to 30% too narrow, by our tests."], "structure": {"cell": {"a": 4.597, "c": 2.953}, "sites": [["Ti", "2a", 0, 0, 0], ["O", "4f", 0.3046, 0.3046, 0]], "relaxed_in": "r²SCAN", "starting_structure": "a measured one from the Crystallography Open Database"}, "values": {"r²SCAN_gap_without_the_coupling_eV": 2.22, "r²SCAN_gap_with_the_coupling_eV": 2.22, "valence_top_at": "Γ", "conduction_bottom_at": "Γ", "valence_spin_splitting_meV": 0, "valence_spin_splitting_coefficient_α_eV_Å": 0, "conduction_spin_splitting_meV": 0, "conduction_spin_splitting_coefficient_α_eV_Å": 0}, "measured": ["The measured band gap is 3.03 eV, at an unstated temperature, taken here to be of the form with space group P4_2/mnm (quoted by Kolesov et al., arXiv:1612.05679, 2016).", "A measured gap includes the effects of vibrations and of spin–orbit coupling, which usually narrow it, and an optical one is lower again by the exciton's binding. Where the gap is indirect, a value that isn't said to be direct or indirect may be the lowest direct gap.", "Measured: band gap 3.0 eV (rutile, bulk).", "Measured: band gap 3.0 eV (rutile)."], "ground_state": {"method": "r²SCAN", "program": "dft", "energy_above_hull_meV_per_atom": 14, "magnetic_order": "none"}, "notes_on_the_results": {"notes": ["Without the coupling, neither edge is a threefold level that lies clear of the other bands, so no split-off energy is given.", "The remaining notes are on the crystal's structure and ground state.", "The crystal lies 14 meV per atom above another structure of this formula, a measured one (COD 7206075) in space group I4_1/amd."]}, "run_times": {"this_property": ["r²SCAN+SOC single point with band energies (6 atoms, 144 k-points, with a search for the band edges): 13 s on 16 vCPUs (Intel Xeon)."]}}